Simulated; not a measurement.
{"formula": "Ca5MnP4", "space_group": "Cm", "property": "Bader charges", "method": {"name": "r²SCAN, with Bader's analysis of the density", "program": "our DFT code", "known_error": "In our tests on over 100 crystals, our DFT code's and VASP's mean charges of an element differed by 0.01 e in the median, and by about 0.3 e at most, in perchlorates, where our DFT code's match a calculation with all the electrons."}, "notes": ["Sites are numbered by element in the order of the structure's list, and are given only where an element's atoms differ by 0.05 e or more.", "A Bader charge is not an oxidation state: in a salt it's usually smaller, and in an alloy it also counts how the atoms share the space.", "Our own script averages the atoms' charges, and gives any maximum of the density on a bond between two like atoms of a non-metal or metalloid to those atoms.", "The remaining notes are on the crystal's structure and ground state.", "r²SCAN can choose the wrong magnetic order, or give one to a crystal that really has none."], "caution": "The crystal's structure or ground state is in some doubt; see the notes after the results.", "values": {"mean_charges_e": {"Ca": 1.41, "Mn": 0.8, "P": -1.96}, "charges_of_unlike_sites_e": {"P1": -1.82, "P2": -2.07, "P3": -1.98, "P4": -1.97}, "mean_basin_volumes_Å3": {"Ca": 14.9, "Mn": 15.1, "P": 38.2}}, "structure": {"cell": {"a": 16.549, "b": 4.073, "c": 7.19, "beta": 91.89}, "sites": [["Ca", "2a", 0, 0, 0], ["Ca", "2a", 0.0644, 0, 0.4855], ["Ca", "2a", 0.2062, 0, 0.943], ["Ca", "2a", 0.387, 0, 0.6375], ["Ca", "2a", 0.8401, 0, 0.2471], ["Mn", "2a", 0.7167, 0, 0.5913], ["P", "2a", 0.2317, 0, 0.3942], ["P", "2a", 0.467, 0, 0.2864], ["P", "2a", 0.5892, 0, 0.7851], ["P", "2a", 0.8244, 0, 0.8499]], "relaxed_in": "r²SCAN", "starting_structure": "a calculated one from the Open Quantum Materials Database"}, "ground_state": {"method": "r²SCAN", "program": "our DFT code", "energy_above_hull_meV_per_atom": 39, "magnetic_order": "antiferromagnetic"}, "notes_on_the_results": {"notes": ["The remaining notes are on the crystal's structure and ground state.", "Without a U, the gap in r²SCAN of a compound with moments on an open d shell can be several times too narrow."]}, "run_times": {"this_property": ["Our DFT code, r²SCAN single point with Bader charges (20 atoms, 90 k-points, spin-polarised): 54 s on 16 vCPUs (AMD EPYC)."]}}